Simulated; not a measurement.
{"formula": "EuPdGe3", "space_group": "I4mm", "property": "orbital make-up of the electronic states", "method": {"name": "r²SCAN, with Löwdin's projections of the states", "program": "our DFT code", "known_error": "In our tests on 61 crystals, our DFT code and VASP agreed within 0.05 eV on a centre and 1 point on a share nine times in ten, but another choice of orbitals often changes a share by 10 to 60% of itself, and typically moves a centre by 0.1 eV, or by 0.3 for an early metal's d and 0.7 for a metal's p."}, "notes": ["Our DFT code projects the states on free atoms' orbitals, made orthogonal by Löwdin's method, and our own script averages over energy, so counts and shares are approximate.", "A shell's centre is the mean energy of the middle 80% of its filled states, over all its element's atoms, and its marks are the means around their 10% and 90% points. Its count includes its share of the bonds, so a formally empty shell has one too.", "Energies are from the Fermi level, and states are counted down to −12 eV, or −17 for Eu 5d, Ge 4s and Ge 4p. A shell may have gaps between its marks, so its centre is a mean and needn't be a level. Weight in a distant band can pull a mark far out, and the centre too.", "Densities of states are of both spins, and are converged to about 5%, except beside narrow peaks and in dips. Those at the Fermi level are averaged over about 0.1 eV, so beside a steep edge they take in its tail.", "The rest of the states lies in shells that aren't named, such as most elements' outer s, or in no orbital, as between the atoms. Most metals' empty p shells aren't projected on, so their neighbours' counts and shares take in part of that weight.", "The d shell of Eu is wide enough to take in part of the neighbours' states, so its weight in the filled states and at the Fermi level can be too high.", "These states are calculated without spin–orbit coupling, which would split Eu 4f.", "The remaining notes are on the crystal's structure and ground state.", "r²SCAN puts Eu's filled 4f levels too high, which narrows the gap of a compound of divalent Eu or closes it, and its volume can be 5% too small.", "r²SCAN can choose the wrong magnetic order in a metal."], "values": {"filled_shells": {"Eu 5d": {"electrons_per_atom": 1.7, "centre_eV": -3.77, "lower_mark_eV": -9.9, "upper_mark_eV": -0.7}, "Eu 4f": {"electrons_per_atom": 6.8, "centre_eV": -0.47, "lower_mark_eV": -0.6, "upper_mark_eV": -0.4}, "Pd 4d": {"electrons_per_atom": 9.2, "centre_eV": -4.06, "lower_mark_eV": -5.6, "upper_mark_eV": -2.3}, "Ge 4s": {"electrons_per_atom": 1.4, "centre_eV": -8.53, "lower_mark_eV": -11.6, "upper_mark_eV": -2.6}, "Ge 4p": {"electrons_per_atom": 2.6, "centre_eV": -3.51, "lower_mark_eV": -8.1, "upper_mark_eV": -0.9}}, "states_at_the_fermi_level_per_eV_per_atom": 0.41, "mean_states_per_eV_per_atom_in_ranges_from_the_fermi_level": {"−1.5 to 0 eV": 1.26, "−0.3 to 0 eV": 0.48, "0 to 0.3 eV": 0.4, "0 to 1.5 eV": 0.29}, "shares_at_the_fermi_level_percent": {"Ge 4p": 44, "Eu 4f": 24, "Eu 5d": 12, "Pd 4d": 9, "Ge 4s": 8, "the rest": 4}, "states_at_the_fermi_level_per_eV_per_atom_of_its_element": {"Eu 5d": 0.24, "Eu 4f": 0.49, "Pd 4d": 0.18, "Ge 4s": 0.052, "Ge 4p": 0.3}}, "structure": {"cell": {"a": 4.463, "c": 10.09}, "sites": [["Eu", "2a", 0, 0, 0], ["Pd", "2a", 0, 0, 0.3513], ["Ge", "2a", 0, 0, 0.5948], ["Ge", "4b", 0, 0.5, 0.2416]], "relaxed_in": "r²SCAN", "starting_structure": "a calculated one from the Materials Project"}, "ground_state": {"method": "r²SCAN", "program": "our DFT code", "energy_above_hull_meV_per_atom": 0, "magnetic_order": "antiferromagnetic"}, "notes_on_the_results": {"notes": ["Within 1.5 eV of the Fermi level the density of states, per eV and atom and averaged over about 0.1 eV, is highest (5.45) at −0.45 eV. It stays above half of that from −0.58 to −0.38 eV. Within 1.5 eV of the Fermi level it is lowest (0.17) at +0.80 eV."]}, "run_times": {"this_property": ["Our DFT code, r²SCAN single point with density of states (10 atoms, 256 k-points, 1,575-point k-mesh for the density of states, spin-polarised): 86 s on 16 vCPUs (AMD EPYC)."]}}